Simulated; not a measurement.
{"formula": "Cs2Rb3OsO6", "space_group": "C2/m", "property": "Mössbauer parameters", "of": {"nucleus": "189Os"}, "method": {"name": "r²SCAN", "program": "dft", "known_error": "These runs use the DFT code's usual PAW data, as the ground state did."}, "notes": ["The parameters are for atoms at rest. Velocities are for the γ ray of 36.2 keV. The coupling is eQVzz, for the ground level's tabulated quadrupole moment Q of +860 mb (Stone, IAEA, INDC(NDS)-0833, 2021).", "The hyperfine field rests on the calculated magnetic order, leaves out its orbital and dipolar parts, which can be as large, and isn't given as a value. It has hardly been tested at this nucleus, and may be several times off.", "The isomer shift is against a source of ¹⁸⁹Ir, from the density at the nucleus by a straight line that is fitted to the measured shifts of 5 sites. So few sites, none of them in an alloy, make the known error itself unsure, and three of them are complex ions, which we calculated in salts of our own choice. We haven't compared this nucleus's calculated couplings with measured ones.", "Spin–orbit coupling is left out, which can move the gradients at and beside Os. In our tests it moved some heavy elements' by next to nothing, and Bi's in Bi₂Se₃ by over half.", "The gradients are those of the magnetic state, whose order, uneven filling of the orbitals or slight distortion can give a site a gradient or an asymmetry that the structure's symmetry forbids.", "The gradient at Os depends on how its open d shell is filled, which spin–orbit coupling, left out here, can change. In our tests on four salts of Fe with nearly degenerate d orbitals, the splittings were mostly 1.6 to 3 times too large.", "The remaining notes are on the crystal's structure and ground state.", "The magnetic orders were compared without spin–orbit coupling, which is strong on Os, and can change which is lowest.", "r²SCAN can choose the wrong magnetic order, or give one to a crystal that really has none."], "caution": "The crystal's structure or ground state is in some doubt; see the notes after the results.", "values": {"sites": {"Os": {"isomer_shift_mm_per_s": -1.61, "quadrupole_coupling_mm_per_s": 14.25, "Vzz_1e21_V_per_m2": 20.0, "asymmetry": 0.11, "Vzz_axis": "towards a neighbouring O", "contact_hyperfine_field_T": null}}}, "structure": {"cell": {"a": 6.899, "b": 11.922, "c": 6.451, "beta": 111.87}, "sites": [["Cs", "4g", 0, 0.1684, 0], ["Rb", "2c", 0, 0, 0.5], ["Rb", "4h", 0, 0.3433, 0.5], ["Os", "2b", 0, 0.5, 0], ["O", "4i", 0.3316, 0, 0.1806], ["O", "8j", 0.1742, 0.3876, 0.1869]], "relaxed_in": "r²SCAN", "starting_structure": "a calculated one from the Alexandria database"}, "ground_state": {"method": "r²SCAN", "program": "dft", "energy_above_hull_meV_per_atom": 17, "magnetic_order": "ferromagnetic", "kind_of_order_is_decided_in_this_method": false}, "notes_on_the_results": {"notes": ["At Os the calculation gives a contact hyperfine field of −33.9 T, counted as positive along the crystal's net spin moment.", "By Löwdin's projections in the DFT code, Os's d orbitals hold 5.50 electrons, and dxy + dx²−y² − (dxz + dyz)/2 − dz² is +0.38, with z along the axis of Vzz. These counts move charge from anions to cations, so they compare only between sites with like neighbours, and to about 0.03 electron. A positive imbalance makes Vzz more positive, but uneven p orbitals, which aren't counted, often outweigh it.", "The remaining notes are on the crystal's structure and ground state.", "A distortion to a lower symmetry strains the crystal by up to 0.4% and shifts atoms by up to 0.02 Å, which is averaged out in the structure that is given.", "Without a U, the gap in r²SCAN of a compound with moments on an open d shell can be several times too narrow."]}, "run_times": {"this_property": ["r²SCAN single point with electric field gradients (24 atoms, 240 k-points, spin-polarised): 95 s on 16 vCPUs (Intel Xeon).", "r²SCAN single point (24 atoms, 240 k-points, spin-polarised): 2.9 min on 16 vCPUs (AMD EPYC).", "Together these used 71 vCPU-minutes."]}}